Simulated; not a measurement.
{"formula": "NbCo2B", "space_group": "P2_1/c", "property": "magnetic moments under pressure", "method": {"name": "r²SCAN, from cells of slightly less and more volume with the shape and atoms relaxed, at 0 K", "program": "dft", "known_error": "In our tests of r²SCAN on three strongly magnetic metals, the net moment's fall with pressure was within 12% of the measured one in two of them, but three times too small in YFe₂, and in 29 crystals whose d ln m/d ln V was 1 or more, another meta-GGA found no magnetic order in half, and typically differed by a factor of two in the rest."}, "notes": ["The remaining notes are on the crystal's structure and ground state.", "r²SCAN puts the magnetic metals Cr, Fe and Co too low in energy beside many of their compounds, so one that has been made can seem unstable, most of all where that element is among its competing phases.", "r²SCAN can give a metal moments that are too large, or that the real one lacks, and can choose the wrong order."], "values": {"log_moment_slope_with_log_volume": 3.5, "hydrostatic_bulk_modulus_GPa": 240}, "structure": {"cell": {"a": 4.594, "b": 6.401, "c": 6.249, "beta": 110.29}, "sites": [["Nb", "4e", 0.1176, 0.2332, 0.0288], ["Co", "4e", 0.2845, 0.5565, 0.8466], ["Co", "4e", 0.3052, 0.5556, 0.3008], ["B", "4e", 0.4481, 0.7236, 0.6136]], "relaxed_in": "r²SCAN", "starting_structure": "a calculated one from the Materials Cloud three-dimensional crystals database, as copied in the data set Massive Atomic Diversity"}, "ground_state": {"method": "r²SCAN", "program": "dft", "energy_above_hull_meV_per_atom": 47, "magnetic_order": "antiferromagnetic"}, "notes_on_the_results": {"notes": ["With 2% less and more volume (steps of 0.02 in ln V), and the shape and atoms relaxed, in the same magnetic order, the pressure changes by +5.04 and −4.55 GPa, which is a bulk modulus of 240 GPa. Each 1% of volume changes a by 0.31%, b by 0.38% and c by 0.30%, and the angles too.", "The integral of the spin density's size, which is 0.60 μB per atom, changes by −6.86% when squeezed and by +7.14% when stretched, so d ln m/d ln V is 3.50."]}, "run_times": {"this_property": ["r²SCAN relaxation in a fixed cell, 9 runs (32 atoms, 288 k-points, spin-polarised): from 2.8 min (2 steps) to 5.5 min (5 steps) on 16 vCPUs (AMD EPYC), summing to 36 min."]}}